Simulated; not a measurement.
{"title": "The resistivity that dilute Cl adds to Au", "method": "Plane-wave PAW DFT in our DFT code, at 570 eV with a Fermi–Dirac smearing of 0.1 eV. In a small cell of 64 sites, r²SCAN relaxed each defect from one or more shaken starts with no symmetry, and the lowest end was searched for lower electronic and magnetic states in each functional but LAK, which is run without spin, and only where r²SCAN finds no moment. A moment that gains under 0.01 eV is dropped. That form, and up to two within 0.2 eV of it, were then relaxed with their symmetry held in a large cell of 216 sites at the crystal's own lattice, which chose between them. The resistivity is that of a lone defect in the infinite metal, to all orders in the large cell's self-consistent potential (on 3×3×3 k-points), and is averaged over its equivalent sites and orientations. One at.% is one defect for each 100 of the crystal's atoms. PBEsol, RPBE and LAK take the same structure, scaled to their own volume of the crystal. It's the cold, dilute limit, with no phonons, clusters or Kondo effect, and with no spin–orbit coupling unless that is named.", "our tests": "In our r²SCAN tests on about ten symmetric defects in six good metals, a denser mesh or a smearing of 0.04 eV changed the resistivity by at most 2%, and a cell of half the size by at most 4% (or 5% for one very weak scatterer). On 28 impurities' places, about twice as many fresh starts of the same kinds found nothing lower by more than about 0.01 eV, but other kinds of start often did. The functionals' spread is no bound on the error. Every guest between the sites also had a separate search, which began with it in a host atom's place. That found a lower form for about one in twelve, all in compounds, and their records give that form or tell of it. About half of all the guests between the sites also had a wider search in VASP, which led to a form lower than ours for about 4% of them, so some of the rest probably have one too. Where H, B, C, N, O, F, P, S, Cl or Ar stands for a host atom, it was also searched from farther off that site. That found a lower form or pair at about one site in five, as their records say. Other guests had that search only in a few roomy hosts. About 600 of the searched sites also had a wider search in VASP, which led to a still lower form or pair at about 4% of them, so some of the rest probably have one too.", "lab check": "This method passed its lab check on elemental metals. The main method differed from the measured residual resistivities of 67 solutes and vacancies, in 12 elemental metals, by 30% on average, where our limit for passing is 35%. The 6 vacancies were off by a factor of 1.6 on average (5 too high), and the 12 solutes in cobalt by a factor of 1.6 on average (11 too low). The worst was a magnetic solute, too low by a factor of 4.9 in r²SCAN, but within a quarter in three other functionals. The main method differed from 6 less certain values, among them Ru's only two, by a factor of 2.3 on average. We found no measurement for Rh, Ir or a compound.", "host": {"formula": "Au", "structure": "fcc", "space group": "Fm-3m (225)", "a, b and c in r²SCAN, Å": [4.124, 4.124, 4.124]}, "defects": [{"defect": "Cl between the sites", "the added resistivity in the dilute limit, in µΩ·cm per at.%, as a mean over directions": {"r²SCAN": 7.24, "PBEsol": 7.22, "RPBE": 7.15, "LAK": 7.18}, "the methods' range, as % of their mean": 1, "that resistivity from the small cell, in r²SCAN": {"relaxed": 6.93, "relaxed, with spin–orbit coupling": 7.02}, "the relaxed defect, in r²SCAN": {"nearest atoms' distances from it, Å (and those of their sites in the perfect crystal)": ["4 Au at 2.40 (1.79)"], "largest move of a host atom, Å": 0.62, "swelling of the crystal at a fixed number of sites, Å³, from the stress": 36.5, "Bader charge, e": -0.37}, "search": {"starts": 4, "of which ended in this form": 1, "next lowest ends, in r²SCAN": [{"eV higher, in the large cell": 0.27, "nearest atoms": {"Au": 6}, "shortest distance, Å": 2.55}]}, "doubts": ["Some of these results are doubtful; see the notes after them."], "notes_on_the_results": {"doubts": ["Its r²SCAN energy of formation is about 0.7 eV lower than in the small cell, and so may not have converged."]}}, {"defect": "Cl on the Au site", "the added resistivity in the dilute limit, in µΩ·cm per at.%, as a mean over directions": {"r²SCAN": 7.6, "PBEsol": 8.27, "RPBE": 7.61, "LAK": 6.57}, "the methods' range, as % of their mean": 23, "that resistivity from the small cell, in r²SCAN": {"relaxed": 7.6, "with the host's atoms left on their sites": 7.87, "relaxed, with spin–orbit coupling": 7.96}, "the relaxed defect, in r²SCAN": {"nearest atoms' distances from it, Å (and those of their sites in the perfect crystal)": ["12 Au at 2.98 (2.92)"], "largest move of a host atom, Å": 0.06, "swelling of the crystal at a fixed number of sites, Å³, from the stress": 5.4, "Bader charge, e": -0.44}, "search": {"starts": 2, "of which ended in this form": 2}}], "where it sits": {"about": "Each place's energy over the lowest one's, in eV, with any host atom that it replaces returned to the crystal. Vibrations are left out, and this doesn't say how much dissolves.", "between the sites": {"r²SCAN": 1.8, "PBEsol": 2.18, "RPBE": 1.55}, "on the Au site": {"r²SCAN": 0.0, "PBEsol": 0.0, "RPBE": 0.0}}, "series": ["The resistivity of Cl between the sites in conductors for wiring", "The resistivity of foreign atoms between the sites of Au", "The resistivity of Cl in place of an atom in conductors for wiring", "The resistivity of foreign atoms on the Au site of Au"], "structures, in r²SCAN": {"crystal": {"primitive vectors, Å": [[0.0, 2.0622, 2.0622], [2.0622, 0.0, 2.0622], [2.0622, 2.0622, 0.0]], "atoms, Å": ["Au 0 0 0"], "supercell, in primitive vectors": [[6, 0, 0], [0, 6, 0], [0, 0, 6]]}, "Cl between the sites": {"place in the crystal, Å": [1.031, 1.031, 1.031], "nearest atoms, from there": ["Cl 0 0 0", "Au -1.387 -1.387 -1.387", "Au 1.387 1.387 -1.387", "Au 1.387 -1.387 1.387", "Au -1.387 1.387 1.387", "Au 3.11 1.034 1.034", "Au -1.034 -3.11 1.034", "Au -1.034 1.034 -3.11", "Au 1.034 3.11 1.034", "Au -3.11 -1.034 1.034", "Au 1.034 1.034 3.11", "Au -1.034 -1.034 3.11", "Au -3.11 1.034 -1.034", "Au -1.034 3.11 -1.034", "Au 1.034 -1.034 -3.11", "Au 1.034 -3.11 -1.034", "Au 3.11 -1.034 -1.034"]}, "Cl on the Au site": {"place in the crystal, Å": [0.0, 0.0, 0.0], "nearest atoms, from there": ["Cl 0 0 0", "Au 2.104 2.104 0", "Au -2.104 -2.104 0", "Au 2.104 0 2.104", "Au 0 -2.104 2.104", "Au -2.104 0 -2.104", "Au 0 2.104 -2.104", "Au 0 2.104 2.104", "Au -2.104 0 2.104", "Au -2.104 2.104 0", "Au 0 -2.104 -2.104", "Au 2.104 0 -2.104", "Au 2.104 -2.104 0", "Au 0 0 4.099", "Au 0 4.099 0", "Au -4.099 0 0", "Au 4.099 0 0", "Au 0 -4.099 0", "Au 0 0 -4.099"]}}, "run_times": ["r²SCAN relaxation of the perfect crystal in our DFT code (1 atoms): 6 s on 8 vCPUs (AMD EPYC).", "r²SCAN relaxations from several starts, without symmetry, in our DFT code, 2 runs (64 to 65 atoms): 597 to 4,422 s each on 16 vCPUs (AMD EPYC, Intel Xeon Platinum 8259CL).", "r²SCAN relaxation in our DFT code, 3 runs (216 to 217 atoms): 98 to 417 s each on 16 vCPUs (AMD EPYC, Intel Xeon).", "r²SCAN search for lower electronic states in our DFT code, 2 runs (64 to 65 atoms): 340 to 747 s each on 16 vCPUs (AMD EPYC).", "PBEsol stresses of the perfect crystal, for its volume, in our DFT code (1 atoms): 8 s on 8 vCPUs (AMD EPYC).", "PBEsol search for lower electronic states in our DFT code, 2 runs (64 to 65 atoms): 333 to 855 s each on 16 vCPUs (Intel Xeon).", "RPBE stresses of the perfect crystal, for its volume, in our DFT code (1 atoms): 7 s on 8 vCPUs (AMD EPYC).", "RPBE search for lower electronic states in our DFT code, 2 runs (64 to 65 atoms): 291 to 573 s each on 16 vCPUs (Intel Xeon, Intel Xeon Platinum 8488C).", "r²SCAN residual resistivity in our DFT code, in which at least one calculation stopped for want of memory: 1,236 s on 16 vCPUs (Intel Xeon).", "r²SCAN residual resistivity in our DFT code (217 atoms): 26 s on one H100.", "PBEsol residual resistivity in our DFT code, in which at least one calculation stopped for want of memory: 951 s on 16 vCPUs (AMD EPYC 9755).", "PBEsol residual resistivity in our DFT code (217 atoms): 26 s on one H100.", "RPBE residual resistivity in our DFT code, in which at least one calculation stopped for want of memory: 876 s on 16 vCPUs (Intel Xeon).", "RPBE residual resistivity in our DFT code (217 atoms): 28 s on one H100.", "LAK stresses of the perfect crystal, for its volume, in our DFT code (1 atoms): 8 s on 8 vCPUs (AMD EPYC).", "LAK residual resistivity in our DFT code, in which at least one calculation stopped for want of memory: 398 s on 16 vCPUs (Intel Xeon 6975P-C).", "LAK residual resistivity in our DFT code (217 atoms): 35 s on one H100.", "r²SCAN residual resistivity in our DFT code, 4 runs (64 to 216 atoms): 35 to 595 s each on 16 vCPUs (AMD EPYC, Intel Xeon 6975P-C).", "r²SCAN+SOC residual resistivity in our DFT code, 2 runs (64 to 65 atoms): 724 to 1,008 s each on 16 vCPUs (Intel Xeon).", "r²SCAN single point on the perfect supercell in our DFT code, 2 runs (64 to 216 atoms): 9 to 93 s each on 16 vCPUs (AMD EPYC, Intel Xeon).", "PBEsol single point on the perfect supercell in our DFT code (216 atoms): 62 s on 16 vCPUs (Intel Xeon).", "RPBE single point on the perfect supercell in our DFT code (216 atoms): 108 s on 16 vCPUs (Intel Xeon Platinum 8259CL).", "r²SCAN stresses of the perfect crystal, for its volume, in our DFT code (1 atoms): 6 s on 8 vCPUs (AMD EPYC).", "PBEsol residual resistivity in our DFT code (216 atoms): 244 s on 16 vCPUs (AMD EPYC).", "RPBE residual resistivity in our DFT code (216 atoms): 550 s on 16 vCPUs (AMD EPYC).", "LAK residual resistivity in our DFT code (216 atoms): 318 s on 16 vCPUs (AMD EPYC 9R45)."]}